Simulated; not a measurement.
{"what": "the In 3d, Hf 4f and O 1s XPS lines at a defect", "defect": "a vacancy of O", "passivant": "2 La in place of 2 Hf beside it", "place": "1.0 Å into the amorphous HfO₂ from interface 1, amorphous In₂O₃ under amorphous HfO₂", "stack": "amorphous HfO₂ on amorphous In₂O₃", "model": "The clean cell has 250 atoms and is 11.0 × 11.0 Å in the plane. It repeats 14 Å of amorphous In₂O₃ and 12 Å of amorphous HfO₂, with no vacuum. The periodic stack has 14 Å of amorphous In₂O₃ and 12 Å of amorphous HfO₂, with two abrupt interfaces and no hydrogen. Both glasses were melted and quenched together, with walls to keep their cations from mixing, on the learned potential NEP89, and then annealed on the learned potential PET-MAD, while a restraint kept the layers from polarising along the normal. This one was chosen from 8 that r²SCAN relaxed, by their energies, gaps, built-in fields and odd coordinations. r²SCAN aged it by keeping whichever of 420 local disturbances lowered it without ordering the glass further, and relaxed its atoms and its period at a fixed area. It is one model of many possible local structures.", "method": "XPS binding energies by ΔSCF in VASP 6.6.1, with plane waves to 420 eV and PAW potentials, in the screened hybrid HSE06, the meta-GGA r²SCAN and the GGA PBEsol, each self-consistent. A binding energy is the total energy with one core electron taken from one atom, less the ground state's, with the atoms held. The valence electrons relax about the hole. The hole is spherical and has no spin, and the other core electrons are frozen, so there are no multiplets, spin–orbit splittings, satellites or widths. The structures were relaxed beforehand in our DFT code's HSE06. The runs have the one k-point (¼, ¼, ¼). The electron leaves the cell, and the hole's periodic images are removed by this study's own solution of Komsa and Pasquarello's model, with the layers' calculated optical permittivities. That leaves a lone hole at its nearest interface, with the thick layer on each side going on for ever, and with any layer of under 8.5 Å between them as it is. No layer has free carriers. The defect has the lowest form that a search found near its site, from starts that were built by rule or proposed by learned potentials. It's named as it was built, and its bonds show what it became. Only a few of the added and near atoms have a hole. Most near ones were picked for a bond to an added atom or for the largest change of their potential in our DFT code, so they aren't typical. Each charge has the spin that a search for lower electronic states found in our DFT code, and keeps it with the hole. Of the charges that stayed at the defect, those given are up to three that HSE06 has lowest as the Fermi level crosses the upper half of the gap of amorphous In₂O₃, with the one at its top, and the neutral one of a bare O vacancy. None under −4 was tried, and those over +4 only for some impurities and added protons. The defect's own images are removed by that model too, with static permittivities, and its cell is lined up with the clean stack at the far atoms. The PAW files are Hf_sv_GW, In_d, La and O. VASP's warning from BRMIX comes once, as a charged cell's run starts from neutral atoms' densities, and is harmless there. Where mixing didn't settle, a run went on by direct minimisation, and any error from FEXCP is that first try's.", "known_errors": "Against measurements, this study's HSE06 values (r²SCAN's at metals) were off on average by 0.32 eV (28.4%) in 55 shifts of atoms at interfaces or defects (with the right sign in 50 of the 51 of 0.3 eV or more), 0.33 eV (12.1%) in 16 shifts between layers (with the right sign in 16 of the 16 of 0.3 eV or more) and 0.42 eV (42% of a typical shift of 1 eV) in 38 lines counted from another element's or from a metal's Fermi level. Our marks are 25% with nine right signs in ten for each of the first two groups, and 0.5 eV for the third. By those, the first misses. Without GeO₂'s values, whose miss led us to change Ge's PAW file, the first group was 0.29 eV (26.6%) off, and the first misses. 49 more measured values have no calculated one. A measured peak's assignment to a bonding is itself often inferred, and some were measured on another shell, as Ga's and Ge's 3d. Of the shifts in the first two groups, In's 2 were 0.20 eV (41%) off, too small; O's 12 were 0.50 eV (32.1%) off. As a test of the frozen core, HSE06's shifts between gas molecules were set against all-electron ΔSCF in PySCF: In 3d was, in one shift, within 0.01 eV (1%); Hf 4f was, on average over 3 shifts, 0.29 eV (21%) too large; O 1s was, on average over 15 shifts, 0.02 eV (1%) off. In r²SCAN, a cell of twice the area moved six shifts in three clean stacks by up to 0.04 eV (4% of a shift of 1 eV), and a 4 × 4 mesh of k-points by up to 0.01. A shift between two layers includes this model's interface dipole. Its error can only be judged from the band offsets, which have the functional's own error too. Over this study's defects the size checks average 0.02, 0.03 and 0.07 eV at charges 0, ±1 and ±2 (about 9, 3 and 6% of the initial-state changes), though far-reaching forms have none. At ±3 and ±4, where few have one, the correction for the defect's images averages 0.4 eV (25%). No higher charge has one, so those are the least sure. ", "notes": ["With the defect in charge +2, some of its carriers may lie in one of the stack's own traps, and not on the defect; 15 bonds beyond the defect's own atoms have formed or broken, so the changes include a rearrangement of the stack.", "With the defect in charge 0, 9 bonds beyond the defect's own atoms have formed or broken, so the changes include a rearrangement of the stack.", "A hole and its periodic images can pull an empty level under the filled ones, and the lowest state then has electrons in that level, which sudden photoemission need not put there. Where that happened or was likely, or the run didn't settle, the value is instead that of the state which direct minimisation reaches from the ground state's orbitals, with no empty bands, of which VASP warns. That is so in PBEsol for O129 in charge +2.", "No hole was made on La, as in tests that pulled its empty 4f shell under the filled levels, and didn't converge."], "conventions": "A shift is positive where the binding energy is higher, and counts from a layer's mean line in the clean stack: In 3d and O 1s from that of the amorphous In₂O₃ and Hf 4f from that of the amorphous HfO₂. A mean line is that of the layer's regular inner atoms, with their mean initial state and the mean screening of up to three of them. A shift's initial-state part is that of the core's Kohn–Sham level in the ground state, and its final-state part is the rest, which comes from how the hole is screened. Each binding energy is calculated as a difference from the same line in a gas, and put on an absolute scale by the measured O 1s at 539.9 eV in H₂O (as given in Huang, J. Chem. Theory Comput., 20, 7990, 2024). A shift uses no measured value. The valence edge of amorphous In₂O₃ is its bulk's, at the layer's middle in the clean stack, in each functional's own bands, and a crystal's includes spin–orbit coupling. Its distance from this cell's last filled level is our DFT code's, with r²SCAN's for PBEsol. A measurement from the Fermi level is higher by that level's height over the edge. An IAO charge is an atom's charge in our DFT code's intrinsic atomic orbitals, in HSE06, without the hole. Atoms keep their numbers in the clean stack. A depth counts from the plane that divides two layers, which an interface's own atoms can lie on either side of. Interface 1 is amorphous In₂O₃ under amorphous HfO₂. Interface 2 is amorphous In₂O₃ over amorphous HfO₂. Added atoms follow the last. A change is an atom's binding energy with the defect, less its own in the clean stack. Places in Å count from the defect's centre, with z across the layers.", "mean_lines_of_the_clean_stack": [{"line": "In 3d", "layer": "amorphous In₂O₃", "inner_atoms": 30, "of_which_a_hole_counts_in_the_mean": 3, "shift_eV": "the zero", "In 3d binding energy from the valence edge of amorphous In₂O₃, less that of gaseous InCl₃ from the vacuum, eV": {"HSE06": -11.24, "r²SCAN": -10.57, "PBEsol": -10.33}, "standard_deviation_of_their_initial_state_shifts_in_PBEsol_eV": 0.19, "slope_of_the_layer's_initial_state_shifts_along_z_in_PBEsol_eV_per_nm": -0.18, "part of the line that is screening by the other layers, in the continuum model, eV": 0.0}, {"line": "O 1s", "layer": "amorphous In₂O₃", "inner_atoms": 43, "of_which_a_hole_counts_in_the_mean": 3, "shift_eV": "the zero", "O 1s binding energy from the valence edge of amorphous In₂O₃, eV": {"HSE06": 527.44, "r²SCAN": 528.15, "PBEsol": 528.51}, "standard_deviation_of_their_initial_state_shifts_in_PBEsol_eV": 0.33, "slope_of_the_layer's_initial_state_shifts_along_z_in_PBEsol_eV_per_nm": -0.18, "part of the line that is screening by the other layers, in the continuum model, eV": 0.0}, {"line": "Hf 4f", "layer": "amorphous HfO₂", "inner_atoms": 21, "of_which_a_hole_counts_in_the_mean": 3, "shift_eV": "the zero", "Hf 4f binding energy from the valence edge of amorphous In₂O₃, less that of gaseous HfF₄ from the vacuum, eV": {"HSE06": -11.4, "r²SCAN": -10.61, "PBEsol": -10.35}, "standard_deviation_of_their_initial_state_shifts_in_PBEsol_eV": 0.19, "slope_of_the_layer's_initial_state_shifts_along_z_in_PBEsol_eV_per_nm": 0.0, "part of the line that is screening by the other layers, in the continuum model, eV": 0.0}, {"line": "O 1s", "layer": "amorphous HfO₂", "inner_atoms": 40, "of_which_a_hole_counts_in_the_mean": 3, "shift_eV": {"HSE06": 0.18, "r²SCAN": 0.19, "PBEsol": 0.23}, "O 1s binding energy from the valence edge of amorphous In₂O₃, eV": {"HSE06": 527.63, "r²SCAN": 528.35, "PBEsol": 528.74}, "standard_deviation_of_their_initial_state_shifts_in_PBEsol_eV": 0.23, "slope_of_the_layer's_initial_state_shifts_along_z_in_PBEsol_eV_per_nm": 0.0, "part of the line that is screening by the other layers, in the continuum model, eV": 0.0}], "the_same_atoms_in_the_clean_stack": [{"atom": "In24", "place": "0.9 Å into the amorphous In₂O₃ from interface 1", "bonds_angstrom": {"O107": 2.081, "O202": 2.103, "O84": 2.177, "O68": 2.241, "O174": 2.316, "O61": 2.47}, "iao_charge": 1.22, "In 3d shift, eV": {"HSE06": 0.01, "r²SCAN": 0.03, "PBEsol": 0.04}, "parts_of_PBEsol's_shift_eV": {"initial_state": 0.02, "final_state": 0.02}}, {"atom": "Hf145", "place": "2.1 Å into the amorphous HfO₂ from interface 1", "bonds_angstrom": {"O207": 1.986, "O204": 2.052, "O191": 2.079, "O224": 2.151, "O231": 2.204, "O68": 2.248}, "iao_charge": 1.61, "Hf 4f shift, eV": {"HSE06": 0.07, "r²SCAN": 0.04, "PBEsol": 0.04}, "parts_of_PBEsol's_shift_eV": {"initial_state": 0.05, "final_state": -0.01}}, {"atom": "O129", "place": "2.8 Å into the amorphous HfO₂ from interface 1", "bonds_angstrom": {"Hf169": 2.057, "Hf166": 2.119, "Hf147": 2.252, "Hf131": 2.699}, "iao_charge": -0.78, "O 1s shift, eV": {"HSE06": -0.31, "r²SCAN": -0.3, "PBEsol": -0.24}, "parts_of_PBEsol's_shift_eV": {"initial_state": -0.59, "final_state": 0.35}}], "with_the_defect": [{"charge": "+2", "net_spin_moment_mu_B": 0, "place": "1.5 Å into the amorphous HfO₂ from interface 1", "new_bonds_angstrom": {"In2–O216": 2.34, "In8–O64": 2.28, "In17–O57": 2.35, "In29–O116": 2.21, "In38–O225": 2.29, "In48–O122": 2.35, "O60–La251": 2.37, "O98–La252": 2.66, "O106–La251": 2.38, "O116–La251": 2.31, "O129–O190": 1.44, "O129–La252": 2.47, "Hf139–O250": 2.28, "O174–La252": 2.31, "O177–La251": 2.36, "O177–La252": 2.24, "O183–La252": 2.27, "O197–La252": 2.83, "O204–La252": 2.38, "O206–La251": 2.35, "O231–La251": 2.34}, "broken_bonds_angstrom": {"In2–O79": 3.0, "In8–O239": 3.13, "In12–O61": 2.58, "In31–O190": 2.7, "In46–O225": 3.37, "O129–Hf131": 3.27, "Hf139–O224": 3.15}, "atoms_with_a_hole": [{"atom": "In24", "which": "3.3 Å from the defect's centre", "place": "1.4 Å into the amorphous In₂O₃ from interface 1", "bonds_angstrom": {"O107": 2.078, "O61": 2.125, "O202": 2.128, "O84": 2.145, "O174": 2.154}, "iao_charge": 1.19, "In 3d shift, eV": {"HSE06": 0.32, "r²SCAN": 0.3, "PBEsol": 0.29}, "parts_of_PBEsol's_shift_eV": {"initial_state": 0.3, "final_state": -0.01}, "change_eV": {"HSE06": 0.3, "r²SCAN": 0.27, "PBEsol": 0.26}, "parts_of_PBEsol's_change_eV": {"initial_state": 0.28, "final_state": -0.02}}, {"atom": "Hf145", "which": "3.2 Å from the defect's centre", "place": "2.2 Å into the amorphous HfO₂ from interface 1", "bonds_angstrom": {"O207": 1.894, "O191": 2.025, "O204": 2.025, "O224": 2.135, "O231": 2.171}, "iao_charge": 1.57, "Hf 4f shift, eV": {"HSE06": 0.04, "r²SCAN": -0.01, "PBEsol": -0.02}, "parts_of_PBEsol's_shift_eV": {"initial_state": -0.03, "final_state": 0.01}, "change_eV": {"HSE06": -0.03, "r²SCAN": -0.05, "PBEsol": -0.06}, "parts_of_PBEsol's_change_eV": {"initial_state": -0.08, "final_state": 0.02}}, {"atom": "O129", "which": "bonded to the added La", "place": "2.4 Å into the amorphous HfO₂ from interface 1", "bonds_angstrom": {"O190": 1.443, "Hf147": 2.248, "Hf169": 2.367, "La252": 2.47}, "iao_charge": -0.41, "O 1s shift, eV": {"HSE06": 2.79, "r²SCAN": 2.7, "PBEsol": 2.64}, "parts_of_PBEsol's_shift_eV": {"initial_state": 2.21, "final_state": 0.43}, "change_eV": {"HSE06": 3.1, "r²SCAN": 3.0, "PBEsol": 2.88}, "parts_of_PBEsol's_change_eV": {"initial_state": 2.8, "final_state": 0.08}}], "near_atoms_angstrom": {"La252": [0.53, -1.47, 0.55], "La251": [0.24, 1.72, -0.08], "O177": [1.82, 0.32, 0.98], "O204": [-1.44, -0.61, 1.57], "O60": [1.63, 0.65, -1.67], "O231": [-1.97, 2.11, 0.58], "O202": [-0.84, 0.33, -2.83], "O174": [1.01, -2.64, -1.39], "Hf145": [-3.08, 0.25, 0.73], "In24": [-0.26, -1.72, -2.86], "O206": [0.32, 2.78, 2.01], "O98": [0.85, -1.14, 3.17], "O197": [-1.73, -3.13, 0.28], "O116": [-0.49, 3.27, -1.63], "O183": [0.31, -3.17, 2.04], "O106": [2.16, 3.1, 0.15], "In18": [0.7, 1.8, -3.28], "O129": [2.68, -2.62, 0.93], "Hf134": [-1.11, -1.71, 3.36], "Hf146": [3.45, 1.9, -0.93], "O191": [-3.99, 0.46, -1.06]}, "PBEsol's initial-state changes of the near atoms' lines, with no hole, eV": {"O177 1s": -0.36, "O204 1s": 0.47, "O60 1s": -0.06, "O231 1s": -0.01, "O202 1s": 0.75, "O174 1s": 0.41, "Hf145 4f": -0.08, "In24 3d": 0.28, "O206 1s": 0.07, "O98 1s": 0.25, "O197 1s": 0.33, "O116 1s": 0.25, "O183 1s": 0.32, "O106 1s": -0.09, "In18 3d": 0.54, "O129 1s": 2.8, "Hf134 4f": 0.73, "Hf146 4f": -0.05, "O191 1s": 0.05}}, {"charge": "0", "net_spin_moment_mu_B": 0, "place": "1.6 Å into the amorphous HfO₂ from interface 1", "new_bonds_angstrom": {"In29–O116": 2.26, "O60–La251": 2.37, "O98–La252": 2.6, "O106–La251": 2.39, "O116–La251": 2.38, "O129–La252": 2.24, "Hf139–O250": 2.24, "Hf162–O219": 2.5, "Hf169–O218": 2.69, "O174–La252": 2.33, "O177–La251": 2.31, "O177–La252": 2.29, "O183–La252": 2.38, "O197–La252": 2.59, "O204–La252": 2.37, "O206–La251": 2.32, "O231–La251": 2.35}, "broken_bonds_angstrom": {"In12–O61": 2.62, "O129–Hf131": 3.49, "Hf139–O224": 3.31, "Hf157–O181": 3.15, "Hf169–O183": 3.33}, "atoms_with_a_hole": [{"atom": "In24", "which": "3.3 Å from the defect's centre", "place": "1.3 Å into the amorphous In₂O₃ from interface 1", "bonds_angstrom": {"O107": 2.055, "O202": 2.115, "O84": 2.138, "O61": 2.167, "O174": 2.19}, "iao_charge": 1.2, "In 3d shift, eV": {"HSE06": 0.32, "r²SCAN": 0.3, "PBEsol": 0.3}, "parts_of_PBEsol's_shift_eV": {"initial_state": 0.31, "final_state": -0.01}, "change_eV": {"HSE06": 0.3, "r²SCAN": 0.27, "PBEsol": 0.26}, "parts_of_PBEsol's_change_eV": {"initial_state": 0.29, "final_state": -0.03}}, {"atom": "Hf145", "which": "3.1 Å from the defect's centre", "place": "2.3 Å into the amorphous HfO₂ from interface 1", "bonds_angstrom": {"O207": 1.903, "O204": 2.0, "O191": 2.025, "O224": 2.069, "O231": 2.173}, "iao_charge": 1.56, "Hf 4f shift, eV": {"HSE06": -0.22, "r²SCAN": -0.24, "PBEsol": -0.23}, "parts_of_PBEsol's_shift_eV": {"initial_state": -0.27, "final_state": 0.04}, "change_eV": {"HSE06": -0.28, "r²SCAN": -0.29, "PBEsol": -0.26}, "parts_of_PBEsol's_change_eV": {"initial_state": -0.32, "final_state": 0.06}}, {"atom": "O129", "which": "bonded to the added La", "place": "2.8 Å into the amorphous HfO₂ from interface 1", "bonds_angstrom": {"Hf169": 2.061, "Hf147": 2.131, "La252": 2.237}, "bond_angles_degrees": [100, 115, 145], "iao_charge": -0.7, "O 1s shift, eV": {"HSE06": -0.58, "r²SCAN": -0.54, "PBEsol": -0.45}, "parts_of_PBEsol's_shift_eV": {"initial_state": -0.72, "final_state": 0.27}, "change_eV": {"HSE06": -0.27, "r²SCAN": -0.24, "PBEsol": -0.22}, "parts_of_PBEsol's_change_eV": {"initial_state": -0.13, "final_state": -0.09}}], "near_atoms_angstrom": {"La251": [0.29, 1.71, -0.13], "La252": [0.44, -1.55, 0.67], "O177": [1.79, 0.29, 0.89], "O204": [-1.42, -0.43, 1.63], "O60": [1.79, 0.93, -1.8], "O231": [-1.94, 2.16, 0.45], "O174": [1.28, -2.27, -1.39], "O202": [-0.78, 0.43, -2.92], "Hf145": [-3.03, 0.3, 0.71], "In24": [-0.18, -1.6, -2.88], "O197": [-1.55, -3.0, -0.14], "O206": [0.36, 2.84, 1.89], "O98": [0.85, -1.24, 3.22], "O116": [-0.48, 3.28, -1.75], "O129": [2.21, -2.77, 1.28], "O183": [-0.51, -3.17, 2.12], "O106": [2.15, 3.22, -0.01], "In18": [0.74, 1.95, -3.33], "Hf134": [-1.15, -1.65, 3.38], "O191": [-3.88, 0.33, -1.13], "Hf141": [-0.66, -4.63, 0.73]}, "PBEsol's initial-state changes of the near atoms' lines, with no hole, eV": {"O177 1s": -0.45, "O204 1s": 0.15, "O60 1s": -0.06, "O231 1s": -0.14, "O174 1s": 0.23, "O202 1s": 0.72, "Hf145 4f": -0.32, "In24 3d": 0.29, "O197 1s": 0.01, "O206 1s": -0.03, "O98 1s": 0.05, "O116 1s": 0.18, "O129 1s": -0.13, "O183 1s": -0.27, "O106 1s": -0.14, "In18 3d": 0.38, "Hf134 4f": 0.21, "O191 1s": 0.08, "Hf141 4f": -0.05}}], "agreement_of_the_functionals_on_the_changes": {"margin": 0.1, "all methods": {"on_each_atom's_sign": {"agree": 5, "disagree": 0, "too_close_to_tell": 1}, "on_each_pair's_order": {"agree": 13, "disagree": 0, "too_close_to_tell": 2}}, "r²SCAN against HSE06": {"on_each_atom's_sign": {"agree": 5, "disagree": 0, "too_close_to_tell": 1}, "on_each_pair's_order": {"agree": 13, "disagree": 0, "too_close_to_tell": 2}, "mean_difference": -0.0267, "mean_absolute_difference_as_percent_of_the_mean_size": 5.1, "mean_absolute_difference_in_changes_between_atoms_as_percent_of_their_mean_size": 3.8}, "PBEsol against HSE06": {"on_each_atom's_sign": {"agree": 5, "disagree": 0, "too_close_to_tell": 1}, "on_each_pair's_order": {"agree": 13, "disagree": 0, "too_close_to_tell": 2}, "mean_difference": -0.0433, "mean_absolute_difference_as_percent_of_the_mean_size": 9.3, "mean_absolute_difference_in_changes_between_atoms_as_percent_of_their_mean_size": 8.1}}, "median minutes for one hole on 32 CPUs, with each functional starting from the last one's orbitals": {"PBEsol": 7.9, "r²SCAN": 7.2, "HSE06": 55.1}, "run_times": ["single points of the ground state in VASP, in PBEsol, then r²SCAN, then HSE06, 3 runs (249 to 250 atoms): 4,957 to 6,073 s each on 32 vCPUs (AMD EPYC, Intel Xeon).", "single points with a core hole in VASP, in PBEsol, then r²SCAN, then HSE06, 21 runs (249 to 250 atoms): 2,867 to 8,876 s each on 32 vCPUs (AMD EPYC, Intel Xeon).", "single points with a core hole and no empty bands in VASP, from PBEsol's ground state, in PBEsol (249 atoms): 1,283 s on 32 vCPUs (AMD EPYC)."]}